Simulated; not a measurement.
{"formula": "MgRh2O4", "space_group": "Pnma", "property": "relaxed structure and formation energy", "method": {"name": "r²SCAN", "program": "dft", "known_error": "On oxides and halides in our tests, it missed measured formation enthalpies by 0.07 eV per atom and volumes by 1% on average. Its competing phases and elements may have used any of our builds. Put on one zero, their energies agreed within 0.13 meV per atom in nine of ten, but about one magnetic run in fifty ended in another state."}, "notes": ["A learned potential took the relaxation's first steps, and DFT finished it. No distortion of lower symmetry was looked for, except any that an order of spins or orbitals brings, so the crystal may be unstable against one.", "The hull is built from a list of measured and predicted phases of these elements, in the same method. Most of those were relaxed by a learned potential and then loosely by DFT, which in a few left the potential's cell as it was.", "In our tests the cohesive energies of 22 transition metals missed by 0.4 eV per atom on average, and a compound carries its elements' errors in proportion.", "A label such as Rh1 counts that element's sites, in the structure's order.", "The formation energy is relative to hcp Mg, fcc Rh and O₂ molecules.", "In our tests on compounds of Rh, Ir, Pd, Pt or Au with oxygen or a halogen, the gap in r²SCAN was typically 30 to 50% narrower than HSE06's, which may itself be too wide."], "values": {"formation_energy_eV_per_atom": -1.437, "energy_above_hull_meV_per_atom": 59, "cohesive_energy_eV_per_atom": 4.86, "band_gap_eV": 1.54, "gap_is_direct": false, "least_direct_gap_eV": 1.61, "density_g_per_cm3": 6.94, "volume_Å3_per_atom": 10.06, "magnetic_order": "none", "dimensions_of_bonding": 3, "is_polar": false, "nearest_neighbours_Å": {"Rh–O": 1.97, "Mg–O": 2.11}, "neighbours": {"Mg": "7 O at 2.11 to 2.32 Å [1 more O at 2.94 Å]", "Rh1 and Rh2": "6 O at 1.97 to 2.13 Å [RhO₆ octahedron, angles 81 to 104°]", "O1 and O2": "3 Rh at 2.05 to 2.09 Å and 2 Mg at 2.27 to 2.32 Å", "O3": "3 Rh (1 at 2.04 and 2 at 2.13 Å) and 2 Mg at 2.17 Å", "O4": "3 Rh (2 at 1.97 and 1 at 1.99 Å) and 1 Mg at 2.11 Å"}, "shortest_distances_of_other_pairs_Å": {"Mg–Rh": 2.82, "Mg–Mg": 2.97, "Rh–Rh": 2.97}, "lowest_mixture_of_other_formulas": [{"formula": "Rh2O3", "space_group": "Pbcn", "share_of_atoms": 0.714, "formation_energy_eV_per_atom": -0.894, "structure_is_from": "the Materials Project"}, {"formula": "MgO", "space_group": "Fm-3m", "share_of_atoms": 0.286, "formation_energy_eV_per_atom": -2.973, "structure_is_from": "the Materials Project"}], "energy_above_that_mixture_meV_per_atom": 51}, "measured": ["Measured on MgRh2O4 (Fd-3m): volume 11.08 Å³/atom (diffraction)."], "structure": {"cell": {"a": 9.072, "b": 2.975, "c": 10.435}, "sites": [["Mg", "4c", 0.236, 0.25, 0.156], ["Rh", "4c", 0.0439, 0.25, 0.3782], ["Rh", "4c", 0.103, 0.25, 0.9017], ["O", "4c", 0.1027, 0.25, 0.5695], ["O", "4c", 0.3143, 0.25, 0.8213], ["O", "4c", 0.3856, 0.25, 0.5479], ["O", "4c", 0.4204, 0.25, 0.2797]], "relaxed_in": "r²SCAN", "before_relaxation": {"source": "a guess, made by putting other elements into another crystal's structure, and relaxing or resizing it with learned potentials", "space_group": "Pnma", "cell": {"a": 9.056, "b": 2.981, "c": 10.417}, "sites": [["Mg", "4c", 0.2351, 0.25, 0.1581], ["Rh", "4c", 0.0441, 0.25, 0.3782], ["Rh", "4c", 0.1033, 0.25, 0.9029], ["O", "4c", 0.1022, 0.25, 0.5693], ["O", "4c", 0.3147, 0.25, 0.8197], ["O", "4c", 0.385, 0.25, 0.5473], ["O", "4c", 0.42, 0.25, 0.2798]]}}, "notes_on_the_results": {"notes": ["Through its 7 O, Mg shares faces with 2 Mg and 1 Rh, edges with 4 Rh, and corners with 10 Rh. Through its 6 O, Rh1 shares a face with 1 Mg, edges with 1 Mg and 4 Rh, and corners with 6 Mg and 4 Rh (Rh–O–Rh 117 to 127°). Through its 6 O, Rh2 shares edges with 3 Mg and 4 Rh, and corners with 4 Mg and 4 Rh (Rh–O–Rh 117 to 127°).", "The crystal lies 59 meV per atom above another structure of this formula, a measured one (COD 1539065) in space group Fd-3m. That structure has a formation energy of −1.496 eV per atom and 11.1 Å³ per atom, and is listed with 14 atoms in its primitive cell. On its own mesh of k-points, that structure's gap is 1.6 eV in r²SCAN.", "The relaxed crystal is itself among the listed phases, one built by analogy with a form of CaRh₂O₄.", "No moments survive from a start with parallel spins.", "The band gap is indirect, from a point near k = (0.4, 0, 0.21) to Γ. The least direct gap lies at Γ. Here k is in the reciprocal axes of the conventional cell."]}, "run_times": {"relaxation_and_ground_state": ["The learned potential PET-MAD, first guess at the structure, which DFT may not use (28 atoms): 14 s on 4 vCPUs (AMD EPYC).", "r²SCAN single point (28 atoms, 40 k-points, spin-polarised): 44 s on 4 vCPUs (Intel Xeon).", "r²SCAN single point (28 atoms, 132 k-points): 15 s on 16 vCPUs (Intel Xeon).", "r²SCAN relaxation (28 atoms, 40 k-points, 6 steps): 18 s on 16 vCPUs (Intel Xeon).", "r²SCAN single point with band energies, 2 runs (28 atoms, 40 k-points): 20 s (bands at 75 k-points) and 26 s (bands at 33 k-points) on 16 vCPUs (Intel Xeon).", "r²SCAN single point with band energies (28 atoms, 40 k-points, bands at 10 k-points): 26 s on 4 vCPUs (Intel Xeon).", "Together these used 27 vCPU-minutes."]}}